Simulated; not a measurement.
{"formula": "In2S3", "space_group": "P6_1", "property": "refractive index and optical absorption", "method": {"name": "r²SCAN+rVV10 by independent particles, moved to HSE06's gap, without excitons, local fields, phonons or spin–orbit coupling", "program": "dft", "known_error": "In our tests on 54 crystals with direct gaps over 1.2 eV, it missed the refractive index measured below the gap by 3% on average, while Abbe numbers were about a quarter too high, and absorption near the edge was often only half the measured."}, "notes": ["The onsets share the error of HSE06's gap. In our tests on 150 semiconductors to which it gave 1 to 4 eV, HSE06 missed the measured gap by 0.3 eV on average, and was up to about 1 eV too narrow in ionic ones.", "The remaining notes are on the crystal's structure and ground state.", "The gap in r²SCAN+rVV10 is typically 20 to 30% too narrow, by our tests."], "values": {"refractive_index_at_long_wavelengths": 2.36, "electronic_permittivity": 5.58, "refractive_index_at_589_nm": 2.5, "refractive_index_at_589_nm_by_polarisation": {"across c": 2.52, "along c": 2.47}, "birefringence_at_long_wavelengths": 0.038, "birefringence_at_589_nm": 0.052, "abbe_number": null, "onset_of_direct_absorption_at_1_per_μm_eV": 2.85, "onset_above_band_gap_eV": 0.14, "onset_of_direct_absorption_at_10_per_μm_eV": 3.72, "direct_absorption_at_589_nm_per_μm": 0, "efficiency_of_an_ideal_solar_cell_0.5_μm_thick_by_direct_absorption_percent": 6.6}, "measured": ["Measured on In2S3 (I41/amd): electronic permittivity 6.5.", "Measured on In2S3 (β, I41/amd): electronic permittivity 6.5 (300 K, n-type).", "Measured on In2S3 (γ, P-3m1): refractive index 3.06 (300 K, As-doped).", "Measured on In2S3 (γ, P-3m1): refractive index 2.84 (300 K, Sb-doped)."], "structure": {"cell": {"a": 6.93, "c": 18.528}, "sites": [["In", "6a", -0.0058, 0.2975, 0], ["In", "6a", 0.0231, 0.3545, 0.3597], ["S", "6a", 0.0305, 0.3504, 0.4952], ["S", "6a", 0.0408, 0.3607, 0.1455], ["S", "6a", 0.0716, 0.7306, 0.3558]], "relaxed_in": "r²SCAN+rVV10", "starting_structure": "a guess, made by putting other elements into another crystal's structure, and relaxing or resizing it with learned potentials"}, "ground_state": {"method": "r²SCAN+rVV10", "program": "dft", "energy_above_hull_meV_per_atom": 42, "magnetic_order": "none"}, "notes_on_the_results": {"notes": ["Every transition is moved up by 0.59 eV, which makes the least direct gap 2.71 eV, as in HSE06. That is also its band gap.", "The transition across r²SCAN+rVV10's least direct gap, at Γ, is allowed: its Kane energy 2|p|²/m is 1.34 eV, as a mean over polarisations (0.00 across c and 4.0 along c). Another strong transition lies only 0.15 eV higher, and isn't counted.", "Some polarisation reaches 1 per μm at 2.75 eV, and at 2.87 eV all of them do, a spread of 0.12 eV. By axis, it is first reached at 2.87 eV across c and 2.75 eV along c.", "Up to 10 eV, the mean ε₂, smoothed by 0.1 eV, has a peak of 9.6 at 6.4 eV.", "The mean index rises by 0.1304 from 656 to 486 nm, for an Abbe number of 11.5, which doesn't count, since the crystal absorbs at or near those wavelengths.", "Sunlight (AM1.5G) offers 3.9 mA/cm² above the band gap of 2.71 eV, of which a film 500 nm thick on a mirror, with no reflection at its front, absorbs 3.0. With only the radiative loss of a perfect absorber with that gap, a film's efficiency would be 6.6%.", "The remaining notes are on the crystal's structure and ground state.", "The crystal lies 42 meV per atom above another structure of this formula, a measured one (COD 4000813) in space group I4_1/amd."]}, "run_times": {"this_property": ["HSE06 single point with band energies (30 atoms, 32 k-points, bands at 2 k-points): 96 s on 32 vCPUs (AMD EPYC).", "r²SCAN+rVV10 single point with independent-particle optics, 2 runs (30 atoms, 32 k-points): 26 s (1 k-point for the optics, 53 empty bands) and 12 min (139 empty bands, k·p interpolation between the k-points) on 16 vCPUs (AMD EPYC).", "Together these used 4.1 vCPU-hours."]}}